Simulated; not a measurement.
{"formula": "LiP5", "space_group": "Pna2_1", "property": "band gap under pressure", "method": {"name": "r²SCAN, from cells of slightly less and more volume with the shape and atoms relaxed, at 0 K", "program": "dft", "known_error": "In our tests of r²SCAN on nine mostly stiff crystals without moments, the gap's dE/d ln V was on average 1.0 eV from the measured one and its dE/dP 7 meV per GPa, though a soft crystal's error per GPa can be many times that."}, "notes": ["The remaining notes are on the crystal's structure and ground state.", "The gap in r²SCAN is typically 20 to 30% too narrow, by our tests."], "values": {"gap_slope_with_pressure_meV_per_GPa": -72.7, "gap_slope_with_log_volume_eV": 2.69, "least_direct_gap_slope_with_log_volume_eV": 2.68, "hydrostatic_bulk_modulus_GPa": 37.1}, "structure": {"cell": {"a": 10.52, "b": 6.689, "c": 6.588}, "sites": [["Li", "4a", 0.0781, 0.0373, 0], ["P", "4a", 0.0854, 0.5836, 0.3738], ["P", "4a", 0.0927, 0.5953, 0.858], ["P", "4a", 0.1304, 0.1105, 0.6306], ["P", "4a", 0.1915, 0.4459, 0.1154], ["P", "4a", 0.1919, 0.4214, 0.6154]], "relaxed_in": "r²SCAN", "starting_structure": "a measured one from the Crystallography Open Database"}, "ground_state": {"method": "r²SCAN", "program": "dft", "energy_above_hull_meV_per_atom": 13, "band_gap_eV": 1.51, "magnetic_order": "none"}, "notes_on_the_results": {"notes": ["With 2% less and more volume (steps of 0.02 in ln V), and the shape and atoms relaxed, the pressure changes by +0.79 and −0.69 GPa, which is a bulk modulus of 37.1 GPa. Each 1% of volume changes a by 0.27%, b by 0.54% and c by 0.19%.", "The r²SCAN gap changes by −54 meV when squeezed and by +53 meV when stretched, so dE/d ln V is 2.69 eV and dE/dP is −72.7 meV per GPa.", "The gap stays direct, so the least direct gap has nearly the same slope."]}, "run_times": {"this_property": ["r²SCAN relaxation in a fixed cell, 6 runs (24 atoms, 90 k-points): from 23 s (3 steps) to 55 s (6 steps) on 16 vCPUs (AMD EPYC), summing to 3.9 min.", "r²SCAN single point with band energies, 3 runs (24 atoms, 24 k-points): from 13 s to 16 s (both of those: bands at 37 k-points) on 16 vCPUs (AMD EPYC), summing to 43 s.", "Together these used 74 vCPU-minutes."]}}